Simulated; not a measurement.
{"formula": "(O2)Bi2F7", "space_group": "C2/m", "property": "electric field gradients and quadrupole couplings", "method": {"name": "r²SCAN+rVV10", "program": "dft", "known_error": "In our tests on 74 crystals, none a known magnet or with a U, 83 quadrupole couplings lay typically 10% from the measured ones, but small ones can be far off, and in four salts with nearly degenerate d orbitals Fe's Mössbauer splittings were mostly 1.6 to 3 times too large."}, "notes": ["The gradients are for atoms at rest. Vzz is the tensor's principal value of largest size. A coupling is the size of eQVzz/h, for the isotope's tabulated quadrupole moment Q (Stone, IAEA, INDC(NDS)-0833, 2021, and for Bi arXiv:2503.19488). A site's number counts its element's sites in the structure's order. The gradients are calculated with harder PAW data than usual, which can change the gradients at elements other than Bi by about a tenth.", "Spin–orbit coupling is left out, which can move the gradients at and beside Bi. In our tests it moved some heavy elements' by next to nothing, and Bi's in Bi₂Se₃ by over half.", "The gradients are those of the magnetic state, whose order, uneven filling of the orbitals or slight distortion can give a site a gradient or an asymmetry that the structure's symmetry forbids. Where it makes a site's atoms differ, the largest is given. An NQR line leaves out the hyperfine field of that order, which would split it.", "The remaining notes are on the crystal's structure and ground state.", "r²SCAN+rVV10 can give a metal moments that are too large, or that the real one lacks, and can choose the wrong order."], "caution": "Some of these results are doubtful; see the notes after them.", "structure": {"cell": {"a": 8.288, "b": 7.405, "c": 9.539, "beta": 126.69}, "sites": [["Bi", "4i", 0.279, 0, 0.5059], ["O", "4g", 0, 0.08, 0], ["F", "2c", 0, 0, 0.5], ["F", "4i", 0.3835, 0, 0.3378], ["F", "8j", 0.1274, 0.2428, 0.3311]], "relaxed_in": "r²SCAN+rVV10", "starting_structure": "a calculated one from the Alexandria database"}, "values": {"sites": {"Bi": {"Vzz_1e21_V_per_m2": 14.6, "asymmetry": 0.34, "Vzz_axis": "at 57° to its shortest bond (to F)", "isotope": "209Bi", "quadrupole_coupling_size_MHz": 149, "highest_NQR_line_MHz": 24.6}, "O": {"Vzz_1e21_V_per_m2": 11.8, "asymmetry": 0.61, "isotope": "17O", "quadrupole_coupling_size_MHz": 7.33, "highest_NQR_line_MHz": 2.07}, "F1": {"Vzz_1e21_V_per_m2": 13.6, "asymmetry": 0.06}, "F2": {"Vzz_1e21_V_per_m2": 10.5, "asymmetry": 0.41}, "F3": {"Vzz_1e21_V_per_m2": 10.5, "asymmetry": 0.4}}}, "ground_state": {"method": "r²SCAN+rVV10", "program": "dft", "energy_above_hull_meV_per_atom": 144, "magnetic_order": "antiferromagnetic", "kind_of_order_is_decided_in_this_method": false}, "notes_on_the_results": {"notes": ["By Löwdin's projections, Bi's p orbital along the axis of Vzz holds 0.37 electrons, and the two across it 0.43 each on average. These counts move charge from anions to cations, so they compare only between sites with like neighbours, and to about 0.03 electron. In our tests an imbalance of under 0.2 electron followed the gradient poorly.", "At O, F1, F2 and F3, a coarser mesh of k-points may change the gradient by up to a quarter, or by 0.04 × 10²¹ V/m² where it is small.", "The remaining notes are on the crystal's structure and ground state.", "The crystal's relaxation moved far from the starting structure.", "The magnetic order is undecided, since the lowest states are too close to rank with confidence.", "The crystal's O₂ or O₃ groups have unpaired electrons, which r²SCAN+rVV10 spreads into a band. The superoxides of K, Rb and Cs are really insulators (Kováčik et al., 2012, arXiv:1206.1423), and this crystal may well be one too."]}, "run_times": {"this_property": ["r²SCAN+rVV10 single point with electric field gradients, 2 runs (22 atoms, spin-polarised, 800 eV cutoff): 93 s (192 k-points) and 4.4 min (480 k-points) on 16 vCPUs (AMD EPYC).", "r²SCAN+rVV10 single point (22 atoms, 192 k-points, spin-polarised): 53 s on 16 vCPUs (AMD EPYC).", "Together these used 1.8 vCPU-hours."]}}